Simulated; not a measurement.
{"formula": "Eu5Ge3", "space_group": "I4/mcm", "property": "plasma frequency and Fermi velocity", "method": {"name": "r²SCAN", "program": "The DFT code and BoltzTraP2 26.3.1", "known_error": "In our tests on 28 metals, its plasma frequencies missed the measured ones by 13% in the median and were mostly too high, most of all in the magnets Fe and FeSn, at 1.7 and 2.6 times the measured."}, "notes": ["BoltzTraP2 interpolated the bands from 301 irreducible k-points. The sums over the Fermi surface are at 300 K, without spin–orbit coupling. The plasma frequency is Drude's, unscreened. All electrons are taken to have one mean free path λ, which isn't calculated. Correlations that make electrons heavier are left out.", "These are the figures of the magnetic order that is given, and can change much with that order.", "The remaining notes are on the crystal's structure and ground state.", "r²SCAN puts Eu's filled 4f levels too high, which narrows the gap of a compound of divalent Eu or closes it, and its volume can be 5% too small.", "r²SCAN can choose the wrong magnetic order in a metal."], "structure": {"cell": {"a": 7.893, "c": 14.844}, "sites": [["Eu", "4c", 0, 0, 0], ["Eu", "16l", 0.1755, 0.6755, 0.1461], ["Ge", "4a", 0, 0, 0.25], ["Ge", "8h", 0.3849, 0.8849, 0]], "relaxed_in": "r²SCAN", "starting_structure": "a calculated one from the Materials Project"}, "values": {"plasma_frequency_eV": 1.2, "rms_fermi_velocity_1e5_m_per_s": 1.3, "resistivity_times_mean_free_path_1e-16_ohm_m2": 57.1, "lowest_plasma_frequency_eV": 0.73, "highest_plasma_frequency_eV": 1.38, "resistivity_times_mean_free_path_along_best_axis_1e-16_ohm_m2": 45.8, "resistivity_times_mean_free_path_along_worst_axis_1e-16_ohm_m2": 113, "spin_polarisation_of_current_percent": 7}, "ground_state": {"method": "r²SCAN", "program": "dft", "energy_above_hull_meV_per_atom": 0, "magnetic_order": "ferromagnetic"}, "notes_on_the_results": {"notes": ["The plasma frequency is 1.38 eV in the ab plane and 0.73 along c, with a root mean square of 1.20.", "The resistivity times λ is 45.8 × 10⁻¹⁶ Ω m² in the ab plane and 113 along c, with a harmonic mean of 57.1.", "The mean plasma frequency is 0.88 eV for the majority spin and 0.82 eV for the minority spin, which add in squares. In these sums the two spins have 0.88 and 0.06 states per eV and atom, with root-mean-square velocities of 0.98 and 3.48 × 10⁵ m/s. With one relaxation time, the current's spin polarisation is 7%, in favour of the majority spin."]}, "run_times": {"this_property": ["r²SCAN single point with band energies, 11 runs (16 atoms, 200 k-points, spin-polarised): from 41 s (bands at 27 k-points) to 2.4 min (bands at 160 k-points) on 16 vCPUs (AMD EPYC), summing to 17 min.", "BoltzTraP2, band interpolation and Boltzmann transport, 4 runs (16 atoms): from 10 s (73 bands, 27 irreducible k-points) to 16 s (74 bands, 301 irreducible k-points) on 4 vCPUs (AMD EPYC), summing to 49 s.", "Together these used 4.6 vCPU-hours."]}}